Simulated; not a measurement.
{"material": "amorphous SiO₂/largely crystalline HfO₂ with an oxide layer of 75% Nb and 25% Dy", "family": "dipole layers between amorphous silica and largely crystalline hafnia", "design": {"dopant": "Dy", "codopant": "Nb", "share": 75}, "added_cations_1e14_per_cm2": {"Dy": 1.81, "Nb": 5.44}, "method": "Learned potentials made this structure. NEP89 quenched the two films, and PET-MAD relaxed them, and then, with every mass set to 25 u, melted the middle of the stack at 5000 K, held it at 3200 K for 4.5 ps, cooled it to 1400 K in 9 ps and then to 100 K, and relaxed it. r²SCAN in our DFT code at 500 eV (PAW, Γ point, dipole correction) then relaxed it for up to 12 steps, towards 0.12 eV/Å. Atoms tagged 0 stayed where the potentials put them, and those tagged 2 moved as one body. The undoped stacks' and crystalline oxides' values were calculated beforehand in our DFT code, with the same PAW files. A threshold shift is the vacuum step of a blank, which is the same stack with a layer of HfO₂, less this stack's. The learned potential is poor for open 4f shells, so it melted Y in place of Dy, and only the DFT relaxation tells the two apart. There Dy is trivalent, with its 4f electrons held in the core, so their levels are left out of the gap.", "check_against_measurements": "This method missed its check: for six elements, differences between mean shifts were 0.32 V off, where 0.25 was allowed and predicting no change gives 0.44. That supports a large change's direction, and not its size. The other quantities are unchecked. Measured with Dy alone, in other stacks: about −0.25 V from a 1 nm cap, of which an unknown share reached the interface (Van Elshocht et al., Journal of Vacuum Science and Technology B 27, 209, 2009). No measured shift was compared for Nb.", "limits": "There is no silicon channel, gate metal or fixed charge, and the layer was put at the interface by hand. The potentials have no explicit long-range electrostatics. PET-MAD's energies favour large dipoles more than r²SCAN's do, so it probably exaggerates differences between layers. The slab's free faces can set its gap. The melt's height is fixed by an assumed volume for each oxide, which the added thickness mostly repeats.", "note": "This is one small glass. Its step scatters from glass to glass by 0.6 to 1.2 V, depending on the layer, so only the mean of many is a prediction. A state's shares are as our DFT code divides it among the atoms, and another division would give other shares.", "caution": "Some of these results are doubtful; see the notes after them.", "zero_of_the_shifts": "The blank only adds HfO₂ to HfO₂, which should shift nothing, yet its vacuum step lies 0.26 ± 0.05 V from that of the stack with no layer, for an unknown cause. So the zero of these shifts is unsure by about that much, and those from the blank were mostly more negative than the measured ones. This layer's mean shift is negative from the blank and positive from the stack with no layer, so the calculation doesn't show which way it moves a threshold.", "threshold_shift_of_all_cells_V": {"mean": -0.151, "standard_error": 0.07, "cells": 128, "mean_from_the_stack_with_no_layer": 0.113}, "r2SCAN": {"vacuum_step_hafnia_less_silica_eV": -2.406, "slab_gap_eV": 2.388, "highest_filled_state_shares": {"Si": 0.04, "O": 0.95, "Hf": 0.0, "Dy": 0.01, "Nb": 0.0}, "lowest_empty_state_shares": {"Si": 0.0, "O": 0.33, "Hf": 0.04, "Dy": 0.0, "Nb": 0.62}, "threshold_shift_V": 1.785, "largest_force_left_eV_per_angstrom": 0.109, "dopants": {"Dy": {"effective_coordination_number": 5.11, "oxygen_bond_angstrom": 2.271, "share_of_its_oxygens_on_Si": 0.42, "share_of_its_oxygens_on_Hf": 0.33}, "Nb": {"effective_coordination_number": 4.47, "oxygen_bond_angstrom": 1.917, "share_of_its_oxygens_on_Si": 0.17, "share_of_its_oxygens_on_Hf": 0.54}}, "Si_O_Si_bridges": 43, "oxygens_on_one_Si": 10, "O_O_bonds": 0}, "structure_from_the_learned_potentials": {"cell_angstrom": [10.5, 10.5, 30.0], "elements": "Si O O Si Si O O O O Si O O O Si O Si O Si O O O O Si O Si Si Si Si O O Si O O O Si Si Si Si O O O O Si O O O Si O O O O O O O O Si O O O O O O O O O Si O Si O Si O Si O O O Hf O O Hf O Hf Hf Hf O O Hf Hf O Hf O O O Hf O Hf O O O O O Hf Hf O O Hf O Hf O O O O O O Hf Hf O O Hf O O O O O Hf O Hf O O O Hf O Hf O O O Hf Hf O O Hf O O O O O Dy Nb O O Nb O Dy O O O O Nb O O O O O O Nb O O Nb O O Nb", "tags": "01111010111010101101110001110011001101001000010100111111110111100010000121221121212121122221121111212221221111211112212212112222221221121211212111111111111111111111111111", "positions_angstrom": [[6.169, 8.598, 8.615], [2.219, 8.415, 13.723], [9.881, 3.177, 9.801], [9.725, 10.04, 11.124], [9.128, 3.027, 13.484], [3.147, 6.063, 6.856], [0.087, 5.617, 10.578], [7.966, 6.501, 6.112], [5.419, 8.438, 10.056], [7.176, 5.923, 11.372], [9.846, 3.985, 12.398], [3.481, 0.656, 8.275], [7.033, 6.305, 12.98], [1.668, 5.991, 7.546], [6.107, 9.705, 12.336], [1.436, 3.488, 6.246], [0.614, 0.018, 11.784], [1.005, 1.21, 12.816], [7.749, 8.847, 8.806], [10.254, 6.122, 15.966], [5.14, 0.66, 10.327], [2.073, 7.21, 11.504], [9.06, 3.06, 6.592], [9.16, 4.525, 7.236], [2.323, 1.757, 8.463], [9.609, 4.357, 10.86], [5.388, 5.91, 12.922], [1.666, 6.005, 10.533], [2.502, 4.258, 5.233], [5.231, 5.897, 5.456], [8.761, 7.836, 9.541], [8.496, 0.36, 14.912], [0.892, 1.212, 8.984], [1.892, 6.64, 9.025], [5.087, 9.699, 11.073], [9.161, 4.935, 16.052], [6.396, 6.218, 6.599], [3.1, 8.008, 12.437], [6.425, 4.864, 7.537], [9.197, 1.808, 7.626], [8.038, 4.709, 10.756], [5.918, 7.503, 7.455], [6.14, 3.351, 6.96], [2.119, 2.193, 6.91], [5.834, 2.175, 8.029], [2.948, 2.734, 9.592], [3.899, 4.96, 5.883], [3.623, 9.354, 11.69], [10.445, 3.09, 5.652], [4.702, 3.563, 6.21], [0.901, 8.312, 18.84], [8.73, 9.751, 12.384], [5.583, 5.544, 11.287], [7.617, 2.633, 13.205], [2.523, 4.733, 11.035], [2.95, 3.155, 11.191], [5.074, 4.803, 13.996], [9.124, 0.681, 10.116], [7.493, 2.953, 6.077], [2.518, 6.997, 16.558], [7.847, 7.207, 10.697], [9.943, 8.688, 10.242], [1.744, 2.351, 11.97], [9.209, 6.753, 8.443], [0.376, 6.528, 6.625], [5.028, 0.92, 8.694], [6.096, 0.46, 14.641], [9.854, 1.72, 9.108], [5.696, 10.062, 8.194], [9.309, 6.097, 6.995], [1.32, 4.409, 7.606], [2.052, 9.602, 14.766], [7.322, 10.137, 22.949], [9.094, 6.16, 20.831], [2.068, 2.401, 24.714], [5.572, 3.773, 23.239], [9.024, 3.43, 21.126], [8.869, 0.855, 17.411], [3.824, 6.356, 24.342], [3.908, 8.456, 18.914], [2.072, 3.771, 23.242], [5.554, 9.946, 19.449], [9.071, 9.023, 23.242], [5.489, 0.909, 20.941], [5.575, 5.211, 24.765], [7.281, 2.027, 20.716], [0.386, 7.214, 20.611], [7.32, 7.611, 22.758], [0.324, 6.358, 24.342], [0.319, 7.61, 22.757], [9.072, 7.652, 24.715], [7.29, 3.347, 19.172], [2.081, 10.02, 19.316], [5.574, 10.461, 24.765], [0.57, 7.626, 16.909], [5.598, 7.875, 16.805], [5.492, 6.183, 20.549], [7.454, 5.906, 18.937], [2.069, 7.651, 24.717], [9.102, 8.332, 17.459], [2.071, 9.022, 23.243], [7.324, 6.358, 24.341], [3.817, 7.61, 22.758], [9.335, 4.069, 17.403], [0.322, 1.108, 24.34], [0.322, 10.136, 22.951], [0.249, 1.848, 20.778], [5.56, 8.686, 21.078], [2.102, 0.91, 20.815], [0.4, 5.707, 19.089], [0.318, 2.359, 22.755], [2.015, 6.187, 21.127], [9.008, 0.86, 20.873], [9.052, 4.602, 19.41], [7.342, 7.278, 20.535], [9.072, 10.461, 24.765], [3.815, 2.359, 22.756], [5.689, 4.597, 19.266], [0.324, 4.887, 22.952], [2.073, 10.46, 24.766], [2.056, 3.438, 20.994], [5.569, 2.403, 24.711], [2.143, 8.772, 21.033], [3.682, 7.26, 20.711], [2.075, 5.21, 24.767], [3.822, 1.109, 24.34], [9.069, 2.403, 24.711], [3.822, 4.886, 22.952], [5.57, 7.652, 24.713], [9.072, 3.773, 23.239], [2.039, 0.763, 17.411], [7.323, 1.109, 24.338], [3.821, 10.135, 22.952], [1.847, 3.805, 17.566], [0.19, 3.093, 19.251], [5.571, 9.023, 23.241], [3.839, 2.098, 20.662], [7.318, 2.362, 22.755], [5.586, 3.462, 21.118], [8.899, 9.984, 19.143], [9.073, 5.211, 24.765], [7.223, 0.541, 19.284], [7.323, 4.888, 22.949], [3.246, 6.011, 19.053], [0.253, 0.389, 19.169], [5.487, 2.736, 13.779], [7.406, 9.824, 13.752], [3.917, 3.465, 19.188], [3.879, 0.589, 19.02], [1.988, 4.453, 19.215], [7.516, 8.377, 15.075], [0.221, 2.119, 17.267], [4.035, 2.128, 15.672], [5.05, 5.339, 17.452], [7.751, 5.812, 16.16], [3.435, 9.752, 15.657], [7.471, 7.551, 16.746], [9.329, 3.82, 14.915], [6.886, 2.709, 16.022], [0.853, 9.186, 15.777], [9.099, 8.678, 20.789], [4.36, 7.162, 12.992], [5.69, 0.211, 17.289], [4.09, 6.909, 17.471], [4.265, 2.855, 12.017], [10.207, 1.799, 13.582], [7.249, 1.03, 16.267], [7.103, 8.545, 18.909], [1.861, 0.538, 14.038], [3.848, 0.744, 16.727]]}, "structure_after_r2SCAN": {"cell_angstrom": [10.5, 10.5, 30.0], "elements": "Si O O Si Si O O O O Si O O O Si O Si O Si O O O O Si O Si Si Si Si O O Si O O O Si Si Si Si O O O O Si O O O Si O O O O O O O O Si O O O O O O O O O Si O Si O Si O Si O O O Hf O O Hf O Hf Hf Hf O O Hf Hf O Hf O O O Hf O Hf O O O O O Hf Hf O O Hf O Hf O O O O O O Hf Hf O O Hf O O O O O Hf O Hf O O O Hf O Hf O O O Hf Hf O O Hf O O O O O Dy Nb O O Nb O Dy O O O O Nb O O O O O O Nb O O Nb O O Nb", "tags": "01111010111010101101110001110011001101001000010100111111110111100010000121221121212121122221121111212221221111211112212212112222221221121211212111111111111111111111111111", "positions_angstrom": [[6.169, 8.598, 8.615], [2.154, 8.532, 13.657], [9.86, 3.168, 9.826], [9.688, 10.042, 11.098], [9.026, 3.074, 13.417], [3.147, 6.063, 6.856], [0.045, 5.632, 10.552], [7.966, 6.501, 6.112], [5.408, 8.445, 10.054], [7.116, 5.933, 11.326], [9.735, 4.091, 12.392], [3.481, 0.656, 8.275], [6.954, 6.297, 12.938], [1.668, 5.991, 7.546], [6.029, 9.697, 12.329], [1.436, 3.488, 6.246], [0.576, 0.039, 11.752], [0.919, 1.283, 12.726], [7.749, 8.847, 8.806], [10.001, 6.253, 15.749], [5.137, 0.68, 10.325], [1.98, 7.246, 11.504], [9.06, 3.06, 6.592], [9.16, 4.525, 7.236], [2.323, 1.757, 8.463], [9.548, 4.389, 10.822], [5.298, 5.973, 12.842], [1.62, 6.036, 10.52], [2.502, 4.258, 5.233], [5.231, 5.897, 5.456], [8.751, 7.83, 9.534], [8.356, 0.48, 14.863], [0.892, 1.212, 8.984], [1.892, 6.64, 9.025], [5.041, 9.712, 11.04], [8.929, 5.058, 15.87], [6.396, 6.218, 6.599], [3.025, 8.08, 12.377], [6.425, 4.864, 7.537], [9.197, 1.808, 7.626], [7.971, 4.718, 10.693], [5.918, 7.503, 7.455], [6.14, 3.351, 6.96], [2.119, 2.193, 6.91], [5.834, 2.175, 8.029], [2.926, 2.777, 9.561], [3.899, 4.96, 5.883], [3.546, 9.406, 11.598], [10.445, 3.09, 5.652], [4.702, 3.563, 6.21], [0.712, 8.371, 18.636], [8.688, 9.781, 12.366], [5.512, 5.606, 11.214], [7.502, 2.745, 13.183], [2.493, 4.783, 11.032], [2.886, 3.205, 11.144], [4.924, 4.879, 13.911], [9.096, 0.683, 10.1], [7.493, 2.953, 6.077], [2.242, 7.123, 16.354], [7.838, 7.214, 10.7], [9.93, 8.682, 10.247], [1.64, 2.431, 11.892], [9.209, 6.753, 8.443], [0.376, 6.528, 6.625], [5.028, 0.92, 8.694], [5.982, 0.553, 14.552], [9.854, 1.72, 9.108], [5.696, 10.062, 8.194], [9.309, 6.097, 6.995], [1.32, 4.409, 7.606], [1.894, 9.713, 14.676], [7.036, 10.239, 22.747], [8.806, 6.275, 20.639], [1.783, 2.504, 24.512], [5.287, 3.875, 23.037], [8.773, 3.535, 20.925], [8.696, 0.968, 17.291], [3.538, 6.459, 24.14], [3.661, 8.561, 18.729], [1.786, 3.874, 23.039], [5.273, 10.08, 19.25], [8.786, 9.125, 23.04], [5.21, 1.033, 20.744], [5.289, 5.314, 24.563], [6.994, 2.157, 20.51], [0.122, 7.326, 20.415], [7.035, 7.713, 22.555], [0.038, 6.46, 24.14], [0.034, 7.712, 22.555], [8.786, 7.755, 24.513], [7.011, 3.517, 18.996], [1.799, 10.131, 19.157], [5.288, 10.564, 24.562], [0.305, 7.766, 16.702], [5.372, 7.983, 16.662], [5.229, 6.301, 20.332], [7.204, 6.087, 18.684], [1.784, 7.754, 24.515], [8.86, 8.387, 17.37], [1.786, 9.124, 23.041], [7.038, 6.46, 24.139], [3.531, 7.712, 22.556], [9.082, 4.265, 17.263], [0.037, 1.211, 24.137], [0.036, 10.238, 22.749], [-0.032, 1.949, 20.56], [5.286, 8.803, 20.886], [1.841, 1.032, 20.658], [0.139, 5.799, 18.939], [0.033, 2.462, 22.553], [1.747, 6.314, 20.95], [8.693, 0.989, 20.687], [8.791, 4.726, 19.234], [7.073, 7.416, 20.344], [8.786, 10.563, 24.563], [3.53, 2.462, 22.554], [5.395, 4.729, 19.051], [0.038, 4.989, 22.75], [1.787, 10.563, 24.564], [1.772, 3.559, 20.775], [5.284, 2.505, 24.508], [1.865, 8.884, 20.851], [3.407, 7.366, 20.511], [1.789, 5.312, 24.564], [3.537, 1.211, 24.138], [8.784, 2.505, 24.509], [3.537, 4.988, 22.749], [5.284, 7.755, 24.511], [8.787, 3.876, 23.037], [1.705, 1.013, 17.276], [7.037, 1.212, 24.136], [3.536, 10.238, 22.75], [1.556, 3.995, 17.3], [-0.068, 3.156, 18.994], [5.286, 9.126, 23.038], [3.551, 2.221, 20.465], [7.032, 2.464, 22.552], [5.281, 3.589, 20.913], [8.611, 10.118, 18.972], [8.788, 5.314, 24.563], [6.933, 0.702, 19.057], [7.038, 4.991, 22.747], [2.964, 6.126, 18.848], [-0.022, 0.379, 19.132], [5.358, 2.815, 13.742], [7.344, 9.879, 13.704], [3.637, 3.564, 18.953], [3.579, 0.718, 18.85], [1.713, 4.55, 18.971], [7.369, 8.458, 15.046], [-0.098, 2.377, 16.864], [3.834, 2.284, 15.546], [4.773, 5.485, 17.26], [7.494, 5.86, 15.931], [3.188, 9.855, 15.68], [7.223, 7.565, 16.685], [9.285, 3.78, 14.917], [6.704, 2.79, 15.99], [0.602, 9.316, 15.579], [8.813, 8.789, 20.625], [4.299, 7.25, 12.926], [5.364, 0.342, 17.156], [3.809, 7.059, 17.268], [4.182, 2.865, 11.981], [10.088, 1.838, 13.465], [7.006, 1.097, 16.197], [6.834, 8.69, 18.737], [1.776, 0.669, 13.977], [3.534, 0.948, 16.637]]}, "notes_on_the_results": {"known_limit": "Where our DFT code holds a lanthanide's 4f shell in the core, it uses pslibrary's PAW files with an added f projector. That projector was set by agreement with VASP, so a repeat in VASP isn't wholly independent. "}, "run_times": ["melt and quench of 2 cells with the learned potential PET-MAD, 64 runs (170 atoms): 2,602 to 6,623 s each on 4 vCPUs (AMD EPYC, Intel Xeon).", "r²SCAN relaxation in our DFT code, 128 runs (170 atoms): 112 to 731 s each on 16 vCPUs (AMD EPYC, Intel Xeon).", "HSE06 single point in our DFT code, 4 runs (170 atoms): 587 to 910 s each on 16 vCPUs (AMD EPYC, Intel Xeon)."]}